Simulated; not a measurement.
{"step": "NiCp(NO)* → Ni(Cp)* + NO*", "covered_by": "N(CH3)2*, 3 in the cell, or 2.6 a nm²", "abbreviations": {"Cp": "cyclopentadienyl, C5H5"}, "face": "NiSi(111)", "about": "Part of a network of reactions for the thermal atomic layer deposition of NiSi on itself. The slab was cut from the crystal at rev-vdW-DF2's lattice (a = 5.156, b = 3.364, c = 5.600 Å), and is 8.2 Å thick, with its lowest 57% of atoms held and Ni and Si outermost. In rev-vdW-DF2 it had the lowest surface energy, by only 1 to 3%, of 39 endings of 9 low-index faces that aren't polar, each in its smallest cell, at chemical potentials midway between those of the film's equilibria with its two neighbouring solids. In rev-vdW-DF2's tests of this slab with Cl, CO and an adatom, a finer k-mesh than the energies' moved an energy of adsorption by up to 0.01 eV (0.8%), a wider cell (where the site was the same) by 0.009 eV (0.7%), and more held layers by 0.03 eV (2.3%), where the percentages are of those energies' mean size.", "method": "Plane-wave PAW DFT in our DFT code. rev-vdW-DF2 made the structures and vibrations, from starts that learned potentials proposed, and r²SCAN+rVV10, optB88-vdW and RPBE are single points on those structures. optB88-vdW is close kin to rev-vdW-DF2, so their agreement shows little. RPBE has no dispersion, so it binds large fragments too weakly, to the slab and to each other. A star marks what is adsorbed. Energies are electronic, with no zero-point energy unless they say so. PET-MAD ran with D3 dispersion. The slab is Ni42Si48, with its lowest 51 atoms held, in a cell of 1.16 nm² by 25 Å, with a dipole correction. Its k-mesh is 2×2 shifted for structures and 3×3 shifted for energies, which are extrapolated from a Gaussian smearing of 0.2 eV. Each energy had a search for lower electronic states. rev-vdW-DF2's also tested for a magnet, and the other methods have spin only where it found one. In a bond or a structure the slab's atoms are marked (s) and the layer's (l), and z is from the slab's highest atom under the layer alone. Atoms count as bonded within 1.22 times the sum of their covalent radii plus 0.1 Å, and hollows of different stacking aren't told apart. Wavenumbers are with the slab held still, so by the reduced mass the stretch of a bond to one of its atoms is too low, by up to about half where that atom is much the lighter. The layer is held still too, so the stretch of a heavy atom's bond to one of its light atoms can be several times too low. The layer's copies are spectators, and whatever the equation names is added to them. Every structure has that same count, which stay whole on the slab but are arranged anew, and its energy is taken against the layer alone, as its own search arranged it, which needn't be the lowest way. What is added can squeeze the spectators into the rest of a small cell, which can cost more than on a wide face at this coverage. Only a metal atom that is added, bare or in a complex, may bond to spectators, and not if one of its ligands is their like. Any other bond to one counts as another species, and so as another step. Whether such a layer would form, or last at a process's temperature, isn't tested here. Each reactant and product is at its lowest found, in a cell of its own with the whole layer. But NiCp(NO)* was sought by landing the free molecule, so a lower form may lie behind a barrier. A path may pass through such a form, and the values still count from the given one.", "the_layer_alone_in_rev-vdW-DF2": {"copies_by_their_bonds": {"N to 1 Si": 3}}, "search": "The learned potential PET-MAD began 18 scans and 40 guesses with the bonds half made, tried tops in 112 further arrangements of the spectators, and refined the lowest. DFT tried 3 of its lowest paths, and a lower one may exist. Moves between sites, of the spectators too, are taken to be faster than the step.", "known_errors": ["Against 15 barriers of small molecules on Ru, Rh, Ir and NiAl, derived from measurements (three are those of functionals that match molecular beams, one of them RPBE), the mean absolute error was 0.41 eV (46% of the mean size) in rev-vdW-DF2, 0.50 (55%) in r²SCAN+rVV10, 0.35 (39%) in optB88-vdW and 0.16 (18%) in RPBE. On average rev-vdW-DF2 put the 7 from the gas 0.56 eV (77%) too low, the 5 splittings on the surface 0.29 eV (31%) too low and the 3 recombinations 0.28 eV (22%) too high. In rev-vdW-DF2, 29 differences between them of over 0.2 eV (0.87 on average) were 58% off, and 86% had the right sign. So rev-vdW-DF2 missed our pass mark (0.2 eV and 25%, with differences under 50% off and 85% right in sign). RPBE met it. Trends between faces are barely tested. No measured case had a halogen, a precursor or a large ligand, or was on Mo or a silicide.", "In all 26 whole reactions that were checked against tabulated enthalpies (of metal halides, carbonyls and RuO₄), all four methods put the way from the gaseous precursor to the film too far uphill, by a mean 1.6 to 1.9 eV a molecule (47% to 57% of the mean size). Their spread doesn't show this error, and how it's shared among the steps is unknown.", "That check is of clean faces. Among spectators only two values were checked, water's binding among O on Ru and CO's barrier to burning among O on Rh (with 0.44 of a layer, against the measured 0.5), and the mean absolute error was 0.18 eV (20% of the mean size) in rev-vdW-DF2, 0.33 (37%) in r²SCAN+rVV10, 0.18 (21%) in optB88-vdW and 0.27 (30%) in RPBE. These are too few for a pass.", "A lower arrangement may exist. A fragment that is no step's reactant has seldom had such a start.", "Of 161 random states and tops on covered faces, a search twice as long from another seed found one lower by over 0.1 eV for 29 (18%), by 1.12 eV at most, and only a higher one for 25. It found one for 1 of the 2 that had none.", "In 14 random cases with no spin in the narrower cells, VASP's r²SCAN+rVV10 gave the saddles' heights over their two ends within 0.008 eV of this program's on average (1.0% of their mean size), and 0.04 eV at worst."], "outcome": "The top is a saddle that was converged on DFT's forces, with a negative curvature along its mode. DFT relaxations from its two sides gave the structures before and after it. Those could stop at 0.05 eV/Å, so either may be a shelf and no true minimum.", "top_above_the_reactants_eV": {"covered": {"rev-vdW-DF2": 0.7, "r²SCAN+rVV10": 0.76, "optB88-vdW": 0.73, "RPBE": 0.69, "range": "0.07 eV, 10% of their mean size (0.06 eV without RPBE)"}, "clean": {"rev-vdW-DF2": 0.27, "r²SCAN+rVV10": 0.36, "optB88-vdW": 0.28, "RPBE": 0.31}}, "top_above_the_free_molecule_eV": {"covered": {"rev-vdW-DF2": -1.35, "r²SCAN+rVV10": -1.76, "optB88-vdW": -1.52, "RPBE": 0.88, "range": "2.64 eV, 192% of their mean size (0.41 eV without RPBE)", "signs": "differ, but only by RPBE's"}, "clean": {"rev-vdW-DF2": -2.5, "r²SCAN+rVV10": -2.9, "optB88-vdW": -2.57, "RPBE": -1.02}}, "rise_of_the_top_from_the_clean_face_eV": {"rev-vdW-DF2": 1.15, "r²SCAN+rVV10": 1.14, "optB88-vdW": 1.05, "RPBE": 1.9, "range": "0.85 eV, 65% of their mean size (0.10 eV without RPBE)", "signs": "agree"}, "entrance": "PET-MAD pressed the molecule through the layer onto the slab and lifted it off in several ways, and DFT relaxed only the highest point of the lowest one or two, with the height of its centre held and springs that keep its bonds from stretching far, which can raise it. A point whose layer then moved by over 0.8 Å is passed over, so the easiest way in may be lower. It lay 5.5 Å from the slab, and at -0.21 eV against the free molecule in rev-vdW-DF2. So no clear barrier over the gas was seen, but the potential may hide one further in. The layer moved by up to 0.6 Å in that relaxation, so a point further in may lie higher.", "rates": {"about": "By transition-state theory, at kT/h over the highest in free energy of the top and the two sides, with no tunnelling, diffusion or count of equivalent paths. Where two fragments meet, a constant is per site, and is to be multiplied by both coverages. The adsorbate's atoms vibrate harmonically on a rigid slab, with imaginary modes and those under 50 cm⁻¹ raised to that, which understates the entropy of what is loosely bound. They leave out the layer's own vibrations and the entropy of its arrangements. The products apart have no energy here, so no rise to them is counted.", "°C": [200, 300, 400], "forward": {"rev-vdW-DF2_zero_point_change_to_the_top_eV": -0.04, "rev-vdW-DF2_prefactor_over_the_top_at_300_°C_per_s": "8.1e+12", "log10_rate_constant_per_s": {"rev-vdW-DF2": [5.8, 7.1, 8.0], "r²SCAN+rVV10": [5.2, 6.6, 7.6], "optB88-vdW": [5.6, 6.9, 7.8], "RPBE": [6.0, 7.2, 8.1], "range": [0.8, 0.6, 0.5], "range_without_RPBE": [0.6, 0.5, 0.4]}}, "from_the_gas": {"about": "Of an ideal gas that is trapped at every collision, and then either leaves or takes this step, on 15 sites a nm². It assumes a free way to where the path begins, which may be a ready hole in the layer, so the real chance may be orders of magnitude lower.", "collisions_per_site_and_s_at_10_Pa": [6500.0, 5900.0, 5500.0], "log10_chance_per_collision_if_the_way_in_is_free": {"rev-vdW-DF2": [0.0, 0.0, 0.0], "r²SCAN+rVV10": [0.0, 0.0, 0.0], "optB88-vdW": [0.0, 0.0, 0.0], "RPBE": [-14.3, -12.5, -11.3], "range": [14.3, 12.5, 11.3], "range_without_RPBE": [0.0, 0.0, 0.0]}}}, "in_rev-vdW-DF2": {"apart": {"NiCp(NO)*": "Ni to 2 Si; N to 1 Ni and 1 Si; O to 1 Si"}, "along_the_path": {"before": {"eV_against_the_top_on_the_structures_mesh": -0.71, "parting_Ni1–N12_Å": 1.91, "bonded": "Ni to 2 Si; N to 1 Ni and 1 Si; O to 1 Si"}, "top": {"eV_against_the_top_on_the_structures_mesh": 0.0, "parting_Ni1–N12_Å": 2.41, "bonded": "Ni to 2 Si; N to 1 Ni and 1 Si; O to 1 Si"}, "after": {"eV_against_the_top_on_the_structures_mesh": -1.11, "parting_Ni1–N12_Å": 3.24, "bonded": "Ni to 1 Ni and 3 Si; N to 1 Ni and 2 Si; O to 1 Si"}}, "at_the_top": {"bonds_to_the_slab_Å": {"Ni1–Si(s)": [2.22, 2.33], "N12–Si(s)": [1.8], "N12–Ni(s)": [2.11], "O13–Si(s)": [1.71]}, "own_bonds_Å": {"Ni1–C2": 2.26, "Ni1–C4": 2.14, "C2–C4": 1.43, "Ni1–C6": 2.13, "C4–C6": 1.44, "Ni1–C8": 2.15, "C6–C8": 1.42, "Ni1–C10": 2.23, "C2–C10": 1.41, "C8–C10": 1.44, "N12–O13": 1.5}, "bader_charge_e": -2.0, "bader_charges_e": {"Ni1": 0.18, "C2": -0.07, "C4": -0.12, "C6": -0.11, "C8": -0.12, "C10": -0.1, "N12": -0.94, "O13": -1.0}, "work_function_eV": {"the_layer_alone": 3.89, "with_it": 3.86}, "wavenumbers_cm-1": "162i 53 75 81 128 160 183 189 246 271 303 368 507 550 565 591 671 744 760 796 808 810 854 871 983 1000 1033 1040 1108 1244 1311 1318 1396 1421 3129 3136 3146 3149 3165", "to_the_nearest_spectators_Å": ["H11–H(l) 2.19", "H9–H(l) 2.22", "O13–H(l) 2.43"], "structure_Å": "Ni1 0.00 0.00 1.29; C2 0.25 1.10 3.24; H3 0.41 2.18 3.29; C4 1.26 0.12 3.02; H5 2.33 0.31 2.98; C6 0.63 -1.17 2.95; H7 1.14 -2.13 2.84; C8 -0.77 -0.96 3.04; H9 -1.54 -1.73 3.03; C10 -1.00 0.45 3.23; H11 -1.98 0.92 3.34; N12 -0.07 2.20 0.31; O13 0.66 3.39 0.86; Si(s) -1.67 -0.39 -0.29; Si(s) 1.64 0.43 -0.14; Ni(s) 0.77 1.96 -1.61; Si(s) -1.51 2.77 -0.62; Si(s) 1.80 3.62 -0.38; H(l) -3.84 1.16 2.22; H(l) -1.24 -3.83 2.37; H(l) 1.19 5.57 1.79"}}, "notes": ["In RPBE the reactant lies above the free molecule at this structure, so barriers and rates from that state mean little there."], "doubts": ["Some of these results are doubtful; see the notes after them."], "notes_on_the_results": {"doubts": ["In rev-vdW-DF2 2 of 6 starts of NiCp(NO)* didn't stay as they were. The lowest of those became NiCpN* + O*, 2.40 eV below the given state, which may be short-lived."]}, "run_times": ["a search for a fragment's layers with the learned potential PET-MAD (162 atoms): 6,460 s on 16 vCPUs (AMD EPYC).", "anneals by molecular dynamics, and relaxations with a learned potential, and not DFT (117 atoms): 95 s on one shared H100.", "relaxations with a learned potential, and not DFT (117 atoms): 3 s on one shared H100.", "rev-vdW-DF2 relaxation of a slab in our DFT code, 5 runs (117 atoms): 111 to 979 s each on 16 vCPUs (AMD EPYC, Intel Xeon).", "rev-vdW-DF2 single point on a slab in our DFT code, with a search for lower electronic states, 3 runs (117 to 130 atoms): 65 to 346 s each on 16 vCPUs (AMD EPYC, Intel Xeon).", "a search for a fragment's poses with the learned potential PET-MAD (103 atoms): 1,452 s on 16 vCPUs (AMD EPYC).", "a search for a step's saddles with the learned potential PET-MAD, 2 runs (103 to 130 atoms): 982 to 2,776 s each on 16 vCPUs (AMD EPYC, Intel Xeon).", "a search for a fragment's poses among spectators with the learned potential PET-MAD (130 atoms): 1,362 s on 16 vCPUs (AMD EPYC).", "rev-vdW-DF2 search for a saddle and its ends in our DFT code, with the learned potential PET-MAD choosing the steps (130 atoms): 991 s on 16 vCPUs (AMD EPYC).", "r²SCAN+rVV10 single point on a slab in our DFT code, with a search for lower electronic states, 2 runs (117 to 130 atoms): 180 to 371 s each on 16 vCPUs (AMD EPYC, Intel Xeon).", "optB88-vdW single point on a slab in our DFT code, with a search for lower electronic states, 2 runs (117 to 130 atoms): 64 to 126 s each on 16 vCPUs (AMD EPYC, Intel Xeon).", "RPBE single point on a slab in our DFT code, with a search for lower electronic states, 2 runs (117 to 130 atoms): 49 to 106 s each on 16 vCPUs (AMD EPYC, Intel Xeon).", "rev-vdW-DF2 force constants of an adsorbate by finite differences in our DFT code, 3 runs (130 atoms): 1,028 to 1,495 s each on 16 vCPUs (Intel Xeon)."]}